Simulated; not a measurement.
{"formula": "Ca2TmTaO6", "space_group": "P2_1/c", "property": "refractive index and optical absorption", "method": {"name": "r²SCAN by independent particles, moved to HSE06's gap, without excitons, local fields, phonons or spin–orbit coupling", "program": "our DFT code", "known_error": "We have no test with 4f electrons held in the core, and in our tests on 54 other crystals with direct gaps over 1.2 eV, it missed the refractive index measured below the gap by 3% on average."}, "notes": ["The 4f electrons of Tm are held in the core, so every transition from or to them is missing, and the real crystal can absorb light below these onsets.", "The onsets share the error of HSE06's gap. In our tests on 35 oxides of early transition metals to which it gave over 4 eV, HSE06's gap was always wider than the measured one, mostly an edge of absorption, by 1.0 eV on average.", "The remaining notes are on the crystal's structure and ground state.", "Tm is calculated as trivalent, with its 4f electrons held in the core, so their moment and levels are left out. Its PAW file is pslibrary's, regenerated with an added f projector that was set by agreement with VASP.", "Tm's empty 4f level may really lie below the conduction band, and narrow the gap.", "The gap in r²SCAN is usually too narrow, unless a real 4f level lies inside it.", "With spin–orbit coupling a gap in r²SCAN is usually too narrow, so it needn't be nearer the real one than the gap without.", "The ground state's values with spin–orbit coupling are our DFT code's without it, plus the changes that VASP finds in r²SCAN, since our DFT code can't add it with our PAW files that hold 4f electrons in the core."], "caution": "Some of these results are doubtful; see the notes after them.", "values": {"refractive_index_at_long_wavelengths": 1.96, "electronic_permittivity": 3.85, "refractive_index_at_589_nm": 2.0, "refractive_index_at_589_nm_by_polarisation": {"at 50° from c": 1.98, "along b": 2.0, "at 15° from a": 2.0}, "birefringence_at_long_wavelengths": 0.018, "birefringence_at_589_nm": 0.019, "abbe_number": 39, "onset_of_direct_absorption_at_1_per_μm_eV": 5.87, "onset_above_band_gap_eV": 0.11, "onset_of_direct_absorption_at_10_per_μm_eV": 6.04, "direct_absorption_at_589_nm_per_μm": 0, "efficiency_of_an_ideal_solar_cell_0.5_μm_thick_by_direct_absorption_percent": 0.0}, "structure": {"cell": {"a": 5.558, "b": 5.771, "c": 9.733, "beta": 124.77}, "sites": [["Ca", "4e", 0.2618, 0.0532, 0.7474], ["Tm", "2a", 0, 0, 0], ["Ta", "2d", 0.5, 0, 0.5], ["O", "4e", 0.1552, 0.0438, 0.264], ["O", "4e", 0.2637, 0.6872, 0.0535], ["O", "4e", 0.3795, 0.2136, 0.0621]], "relaxed_in": "r²SCAN", "starting_structure": "a calculated one from the Alexandria database"}, "ground_state": {"method": "r²SCAN", "program": "our DFT code", "energy_above_hull_meV_per_atom": 0, "magnetic_order_without_4f_moments": "none"}, "notes_on_the_results": {"notes": ["Every transition is moved up by 1.07 eV, which makes the least direct gap 5.75 eV, as in HSE06. That is also its band gap.", "The transition across r²SCAN's least direct gap, at Γ, is weak: its Kane energy 2|p|²/m is 0.54 eV, as a mean over polarisations. The first transition at that point whose mean Kane energy is 1 eV or more lies 0.23 eV higher.", "Some polarisation reaches 1 per μm at 5.79 eV, and at 5.96 eV all of them do, a spread of 0.17 eV. The first polarisation lies along b and the last nearly perpendicular to the bc plane, 90° apart.", "Up to 13 eV, the mean ε₂, smoothed by 0.1 eV, has peaks of 6.3 at 7.0 eV, 4.8 at 9.5 eV and 4.4 at 11.9 eV.", "Spin–orbit coupling, which is left out, narrows the least direct gap by an estimated 0.10 eV, and may move the onsets by as much.", "The remaining notes are on the crystal's structure and ground state.", "Learned potentials relaxed some other structures of this formula and put them higher, and DFT didn't calculate them, so one may still be lower.", "The ground state's band edges weren't searched for again with spin–orbit coupling, so its gap with that may be too wide."]}, "run_times": {"this_property": ["Our DFT code, HSE06 single point with band energies (20 atoms, 24 k-points, bands at 7 k-points): 2.1 min on 16 vCPUs (Intel Xeon).", "Our DFT code, r²SCAN single point with independent-particle optics (20 atoms, 72 k-points, 36-point k-mesh for the optics, 177 bands, k·p interpolation between the k-points): 2.4 min on 4 vCPUs (Intel Xeon).", "Our DFT code, r²SCAN single point with independent-particle optics (20 atoms, 72 k-points, 1 k-point for the optics, 77 empty bands): 52 s on 4 vCPUs (Intel Xeon).", "Together these used 47 vCPU-minutes."]}}